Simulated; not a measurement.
{"series": "Permittivity and gap: a (001) superlattice of perovskite SrTiO₃ and SrZrO₃, stress-free", "what_changes": "the number of planes of each", "about": "These values are gathered from the members' own records, and the series may have further members that aren't given here. A pair of members is compared in the methods that have both. The methods disagree on it if two put it in opposite orders, each by more than any stated margin, and it's otherwise too close to tell if one is within that margin. Signs are counted likewise. A percentage is null where the mean size is within the margin. Agreement between methods doesn't show that they're right.", "quantities": [{"quantity": "1000 over the mean static permittivity", "methods_and_checks": [{"for": ["SrTiO₃ alone"], "about": "DFT in VASP at 0 K, in small ordered cells, from structures that the learned potential PET-MAD proposed. Each functional has its own relaxations. A ferroelectric cell's permittivity is that of one frozen domain. So a dopant or strain that makes it more polar can lower it here, and yet raise it at room temperature, by bringing the Curie point nearer. No such permittivity has a check against measurements. Of the checks against measurements that bear on such cells, r²SCAN+rVV10 passed 2 and missed 2, as the members' records say. Undoped SrTiO₃ is slightly ferroelectric here in r²SCAN+rVV10 and PBEsol, but not in the LDA, so a change that undoes this can raise its permittivity. The real crystal isn't polar even when cold, because of its ions' quantum motion, which is left out here."}, {"for": ["3 and 1", "1 and 1", "2 and 2"], "about": "DFT in VASP at 0 K, in small ordered cells, from structures that the learned potential PET-MAD proposed. Each functional has its own relaxations. A ferroelectric cell's permittivity is that of one frozen domain. So a dopant or strain that makes it more polar can lower it here, and yet raise it at room temperature, by bringing the Curie point nearer. No such permittivity has a check against measurements. Of the checks against measurements that bear on such cells, r²SCAN+rVV10 passed 2 and missed 2, as the members' records say. None was of a superlattice. Undoped SrTiO₃ is slightly ferroelectric here in r²SCAN+rVV10 and PBEsol, but not in the LDA, so a change that undoes this can raise its permittivity. The real crystal isn't polar even when cold, because of its ions' quantum motion, which is left out here."}, {"for": ["1 and 3"], "about": "DFT in VASP at 0 K, in small ordered cells, from structures that the learned potential PET-MAD proposed. Each functional has its own relaxations. A ferroelectric cell's permittivity is that of one frozen domain. So a dopant or strain that makes it more polar can lower it here, and yet raise it at room temperature, by bringing the Curie point nearer. No such permittivity has a check against measurements. Of the checks against measurements that bear on such cells, r²SCAN+rVV10 passed 2 and missed none, as the members' records say. None was of a superlattice. Undoped SrTiO₃ is slightly ferroelectric here in r²SCAN+rVV10 and PBEsol, but not in the LDA, so a change that undoes this can raise its permittivity. The real crystal isn't polar even when cold, because of its ions' quantum motion, which is left out here."}], "members": [{"member": "SrTiO₃ alone", "note": "By formal charges, its ions' shifts give a polarisation in µC/cm² of 8.6 in r²SCAN+rVV10, 13.5 in PBEsol and 0 in the LDA. Its own record lists a doubt.", "r²SCAN+rVV10": 1.5, "PBEsol": 3.1, "LDA": 1.5}, {"member": "3 and 1", "note": "By formal charges, its ions' shifts give a polarisation in µC/cm² of 13.9 in r²SCAN+rVV10, 16.4 in PBEsol and 10.6 in the LDA. In the LDA a direction is too flat to resolve, so the value may be as low as 0. Its own record lists a doubt.", "r²SCAN+rVV10": 10.3, "PBEsol": 10.9, "LDA": 3.1}, {"member": "1 and 1", "note": "By formal charges, its ions' shifts give a polarisation in µC/cm² of 14.4 in r²SCAN+rVV10, 16.8 in PBEsol and 13.7 in the LDA. Its own record lists a doubt.", "r²SCAN+rVV10": 20.6, "PBEsol": 20.1, "LDA": 17.2}, {"member": "2 and 2", "note": "By formal charges, its ions' shifts give a polarisation in µC/cm² of 13 in r²SCAN+rVV10, 13.9 in PBEsol and 11.9 in the LDA. Its own record lists a doubt.", "r²SCAN+rVV10": 24.7, "PBEsol": 23.0, "LDA": 23.0}, {"member": "1 and 3", "note": "By formal charges, its ions' shifts give a polarisation in µC/cm² of 7.3 in r²SCAN+rVV10, 7.6 in PBEsol and 6.9 in the LDA. Its own record lists a doubt.", "r²SCAN+rVV10": 26.9, "PBEsol": 23.1, "LDA": 25.4}], "agreement": {"margin": 0.4, "all methods": {"on_each_member's_sign": {"agree": 5, "disagree": 0}, "on_each_pair's_order": {"agree": 9, "disagree": 0, "too_close_to_tell": 1}}, "PBEsol against r²SCAN+rVV10": {"on_each_member's_sign": {"agree": 5, "disagree": 0}, "on_each_pair's_order": {"agree": 9, "disagree": 0, "too_close_to_tell": 1}, "mean_difference": -0.76, "mean_absolute_difference_as_percent_of_the_mean_size": 9.8, "mean_absolute_difference_in_changes_between_members_as_percent_of_their_mean_size": 20.1}, "LDA against r²SCAN+rVV10": {"on_each_member's_sign": {"agree": 5, "disagree": 0}, "on_each_pair's_order": {"agree": 10, "disagree": 0}, "mean_difference": -2.76, "mean_absolute_difference_as_percent_of_the_mean_size": 16.4, "mean_absolute_difference_in_changes_between_members_as_percent_of_their_mean_size": 25.0}}}, {"quantity": "the gap, in eV", "methods_and_checks": [{"for": ["SrTiO₃ alone"], "about": "DFT in VASP at 0 K, in small ordered cells, from structures that the learned potential PET-MAD proposed. Each functional has its own relaxations, but for the hybrids and any G₀W₀, which are on the r²SCAN+rVV10 structures. Of the checks against measurements that bear on such cells, HSE06 passed 1 and missed none, as the members' records say."}, {"for": ["3 and 1", "1 and 1", "2 and 2", "1 and 3"], "about": "DFT in VASP at 0 K, in small ordered cells, from structures that the learned potential PET-MAD proposed. Each functional has its own relaxations, but for the hybrids and any G₀W₀, which are on the r²SCAN+rVV10 structures. Of the checks against measurements that bear on such cells, HSE06 passed 1 and missed none, as the members' records say. None was of a superlattice."}], "members": [{"member": "SrTiO₃ alone", "note": "Its own record lists a doubt.", "r²SCAN+rVV10": 2.38, "PBEsol": 2.12, "LDA": 1.98, "HSE06": 3.49, "dielectric-dependent hybrid": 3.42}, {"member": "3 and 1", "note": "Its own record lists a doubt.", "r²SCAN+rVV10": 2.65, "PBEsol": 2.36, "LDA": 2.06, "HSE06": 3.78, "dielectric-dependent hybrid": 3.86}, {"member": "1 and 1", "note": "Its own record lists a doubt.", "r²SCAN+rVV10": 2.97, "PBEsol": 2.65, "LDA": 2.44, "HSE06": 4.12, "dielectric-dependent hybrid": 4.34}, {"member": "2 and 2", "note": "Its own record lists a doubt.", "r²SCAN+rVV10": 3.1, "PBEsol": 2.75, "LDA": 2.6, "HSE06": 4.26, "dielectric-dependent hybrid": 4.49}, {"member": "1 and 3", "note": "Its own record lists a doubt.", "r²SCAN+rVV10": 3.37, "PBEsol": 3.0, "LDA": 2.89, "HSE06": 4.54, "dielectric-dependent hybrid": 4.88}], "agreement": {"margin": 0.02, "all methods": {"on_each_member's_sign": {"agree": 5, "disagree": 0}, "on_each_pair's_order": {"agree": 10, "disagree": 0}}, "PBEsol against r²SCAN+rVV10": {"on_each_member's_sign": {"agree": 5, "disagree": 0}, "on_each_pair's_order": {"agree": 10, "disagree": 0}, "mean_difference": -0.318, "mean_absolute_difference_as_percent_of_the_mean_size": 11.0, "mean_absolute_difference_in_changes_between_members_as_percent_of_their_mean_size": 11.5}, "LDA against r²SCAN+rVV10": {"on_each_member's_sign": {"agree": 5, "disagree": 0}, "on_each_pair's_order": {"agree": 10, "disagree": 0}, "mean_difference": -0.5, "mean_absolute_difference_as_percent_of_the_mean_size": 17.3, "mean_absolute_difference_in_changes_between_members_as_percent_of_their_mean_size": 17.7}, "HSE06 against r²SCAN+rVV10": {"on_each_member's_sign": {"agree": 5, "disagree": 0}, "on_each_pair's_order": {"agree": 10, "disagree": 0}, "mean_difference": 1.14, "mean_absolute_difference_as_percent_of_the_mean_size": 39.5, "mean_absolute_difference_in_changes_between_members_as_percent_of_their_mean_size": 6.2}, "dielectric-dependent hybrid against r²SCAN+rVV10": {"on_each_member's_sign": {"agree": 5, "disagree": 0}, "on_each_pair's_order": {"agree": 10, "disagree": 0}, "mean_difference": 1.3, "mean_absolute_difference_as_percent_of_the_mean_size": 45.1, "mean_absolute_difference_in_changes_between_members_as_percent_of_their_mean_size": 46.1}}}, {"quantity": "1000 over the static permittivity normal to the layers", "methods_and_checks": [{"for": ["3 and 1", "1 and 1", "2 and 2"], "about": "DFT in VASP at 0 K, in small ordered cells, from structures that the learned potential PET-MAD proposed. Each functional has its own relaxations. A ferroelectric cell's permittivity is that of one frozen domain. So a dopant or strain that makes it more polar can lower it here, and yet raise it at room temperature, by bringing the Curie point nearer. No such permittivity has a check against measurements. Of the checks against measurements that bear on such cells, r²SCAN+rVV10 passed 2 and missed 2, as the members' records say. None was of a superlattice. Undoped SrTiO₃ is slightly ferroelectric here in r²SCAN+rVV10 and PBEsol, but not in the LDA, so a change that undoes this can raise its permittivity. The real crystal isn't polar even when cold, because of its ions' quantum motion, which is left out here."}, {"for": ["1 and 3"], "about": "DFT in VASP at 0 K, in small ordered cells, from structures that the learned potential PET-MAD proposed. Each functional has its own relaxations. A ferroelectric cell's permittivity is that of one frozen domain. So a dopant or strain that makes it more polar can lower it here, and yet raise it at room temperature, by bringing the Curie point nearer. No such permittivity has a check against measurements. Of the checks against measurements that bear on such cells, r²SCAN+rVV10 passed 2 and missed none, as the members' records say. None was of a superlattice. Undoped SrTiO₃ is slightly ferroelectric here in r²SCAN+rVV10 and PBEsol, but not in the LDA, so a change that undoes this can raise its permittivity. The real crystal isn't polar even when cold, because of its ions' quantum motion, which is left out here."}], "members": [{"member": "3 and 1", "note": "By formal charges, its ions' shifts give a polarisation in µC/cm² of 13.9 in r²SCAN+rVV10, 16.4 in PBEsol and 10.6 in the LDA. Its own record lists a doubt.", "r²SCAN+rVV10": 11.2, "PBEsol": 9.9, "LDA": 10.1}, {"member": "1 and 1", "note": "By formal charges, its ions' shifts give a polarisation in µC/cm² of 14.4 in r²SCAN+rVV10, 16.8 in PBEsol and 13.7 in the LDA. Its own record lists a doubt.", "r²SCAN+rVV10": 19.8, "PBEsol": 17.4, "LDA": 18.6}, {"member": "2 and 2", "note": "By formal charges, its ions' shifts give a polarisation in µC/cm² of 13 in r²SCAN+rVV10, 13.9 in PBEsol and 11.9 in the LDA. Its own record lists a doubt.", "r²SCAN+rVV10": 20.1, "PBEsol": 17.8, "LDA": 18.7}, {"member": "1 and 3", "note": "By formal charges, its ions' shifts give a polarisation in µC/cm² of 7.3 in r²SCAN+rVV10, 7.6 in PBEsol and 6.9 in the LDA. Its own record lists a doubt.", "r²SCAN+rVV10": 23.7, "PBEsol": 19.5, "LDA": 21.8}], "agreement": {"margin": 0.4, "all methods": {"on_each_member's_sign": {"agree": 4, "disagree": 0}, "on_each_pair's_order": {"agree": 5, "disagree": 0, "too_close_to_tell": 1}}, "PBEsol against r²SCAN+rVV10": {"on_each_member's_sign": {"agree": 4, "disagree": 0}, "on_each_pair's_order": {"agree": 5, "disagree": 0, "too_close_to_tell": 1}, "mean_difference": -2.55, "mean_absolute_difference_as_percent_of_the_mean_size": 13.6, "mean_absolute_difference_in_changes_between_members_as_percent_of_their_mean_size": 23.3}, "LDA against r²SCAN+rVV10": {"on_each_member's_sign": {"agree": 4, "disagree": 0}, "on_each_pair's_order": {"agree": 5, "disagree": 0, "too_close_to_tell": 1}, "mean_difference": -1.4, "mean_absolute_difference_as_percent_of_the_mean_size": 7.5, "mean_absolute_difference_in_changes_between_members_as_percent_of_their_mean_size": 6.9}}}, {"quantity": "the permittivity between fields of ±1 MV/cm normal to the layers", "methods_and_checks": [{"for": ["3 and 1", "1 and 1", "2 and 2"], "about": "DFT in VASP at 0 K, in small ordered cells, from structures that the learned potential PET-MAD proposed. Each functional has its own relaxations. Of the checks against measurements that bear on such cells, r²SCAN+rVV10 passed none and missed 1, as the members' records say. None was of a superlattice."}, {"for": ["1 and 3"], "about": "DFT in VASP at 0 K, in small ordered cells, from structures that the learned potential PET-MAD proposed. Each functional has its own relaxations. For such cells it has no check against measurements."}], "members": [{"member": "3 and 1", "note": "Its own record lists a doubt.", "r²SCAN+rVV10": 86.2, "PBEsol": 96.9, "LDA": 103.0}, {"member": "1 and 1", "note": "Its own record lists a doubt.", "r²SCAN+rVV10": 50.2, "PBEsol": 57.8, "LDA": 53.6}, {"member": "2 and 2", "note": "Its own record lists a doubt.", "r²SCAN+rVV10": 49.4, "PBEsol": 56.9, "LDA": 53.3}, {"member": "1 and 3", "note": "Its own record lists a doubt.", "r²SCAN+rVV10": 42.0, "PBEsol": 50.7, "LDA": 46.0}], "agreement": {"margin": 2.6, "all methods": {"on_each_member's_sign": {"agree": 4, "disagree": 0}, "on_each_pair's_order": {"agree": 5, "disagree": 0, "too_close_to_tell": 1}}, "PBEsol against r²SCAN+rVV10": {"on_each_member's_sign": {"agree": 4, "disagree": 0}, "on_each_pair's_order": {"agree": 5, "disagree": 0, "too_close_to_tell": 1}, "mean_difference": 8.62, "mean_absolute_difference_as_percent_of_the_mean_size": 15.1, "mean_absolute_difference_in_changes_between_members_as_percent_of_their_mean_size": 8.0}, "LDA against r²SCAN+rVV10": {"on_each_member's_sign": {"agree": 4, "disagree": 0}, "on_each_pair's_order": {"agree": 5, "disagree": 0, "too_close_to_tell": 1}, "mean_difference": 7.02, "mean_absolute_difference_as_percent_of_the_mean_size": 12.3, "mean_absolute_difference_in_changes_between_members_as_percent_of_their_mean_size": 30.2}}}]}